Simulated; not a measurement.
{"formula": "La5MnOs3O16", "space_group": "P-1", "property": "magnetic ground state among collinear orders", "method": {"name": "r²SCAN+U (U = 1.7 eV on Mn)", "program": "dft", "known_error": "On oxides and halides with a U in our tests, it told rightly whether a magnet has a net moment or is an antiferromagnet in 158 of 184, missed measured ordered moments by 0.3 μB on average, and gave an order to 10 of 11 that really have none. Its competing phases and elements may have used one too. Put on one zero, their energies agreed within 0.13 meV per atom in nine of ten, but about one magnetic run in fifty ended in another state."}, "notes": ["The moments are spins alone, and a site's is that within a sphere whose radius is about 0.4 of its atom's shortest bond. That holds only a third to three quarters of a 4d or 5d ion's spin.", "A label such as Os1 counts that element's sites, in the structure's order.", "The values with spin–orbit coupling rest on a further run, with no atom moved and the spins started along c. All the others leave it out.", "With spin–orbit coupling a gap in r²SCAN+U is usually too narrow, so it needn't be nearer the real one than the gap without.", "The magnetic orders were compared without spin–orbit coupling, which is strong on Os, and can change which is lowest."], "caution": "Some of these results are doubtful; see the notes after them.", "values": {"magnetic_order": "antiferromagnetic", "kind_of_order_is_decided_in_this_method": true, "net_moment_μB_per_formula_unit": 0.0, "site_moments_μB": {"Mn": [4.13, -4.13], "Os1": [1.28, -1.28], "Os2": [0.76, -0.76], "O1": [0.15, -0.15], "O2": [0.07, -0.07], "O3": [0.14, -0.14], "O4": [0.05, -0.05], "O5": [0.07, -0.07], "O6": [0.14, -0.14], "O8": [0.03, -0.03]}, "with_spin_orbit": {"sizes_of_spin_moments_μB": {"Mn": 4.12, "Os": {"from": 0.73, "to": 1.24}}}, "without_it_on_the_same_k_points": {"sizes_of_spin_moments_μB": {"Mn": 4.13, "Os": {"from": 0.76, "to": 1.28}}}, "list_of_orders": [{"order": "the ground state's order (spins opposed in all of the Mn–Os1 pairs at 3.99 Å, all at 4.05 Å and all of the Mn–Mn pairs at 10.12 Å)", "energy_meV_per_magnetic_atom": -114}, {"order": "spins opposed in all of the Mn–Os1 pairs at 3.99 Å, all at 4.05 Å and none of the Mn–Mn pairs at 10.12 Å", "energy_meV_per_magnetic_atom": -112}, {"order": "spins opposed in all of the Mn–Os1 pairs at 3.99 Å, none at 4.05 Å and all of the Mn–Mn pairs at 10.12 Å", "energy_meV_per_magnetic_atom": -99}, {"order": "parallel spins (1.4 μB on only 1/3 of the Os)", "energy_meV_per_magnetic_atom": 0}]}, "structure": {"cell": {"a": 5.665, "b": 5.672, "c": 10.17, "alpha": 93.97, "beta": 93.65, "gamma": 90.82}, "sites": [["La", "1a", 0, 0, 0], ["La", "2i", 0.0312, 0.5043, 0.7078], ["La", "2i", 0.4911, 0.972, 0.296], ["Mn", "1h", 0.5, 0.5, 0.5], ["Os", "1b", 0, 0, 0.5], ["Os", "2i", 0.4476, 0.4462, 0.1074], ["O", "2i", 0.0771, 0.0763, 0.6877], ["O", "2i", 0.1782, 0.2912, 0.4665], ["O", "2i", 0.2137, 0.6897, 0.1309], ["O", "2i", 0.2303, 0.2234, 0.1751], ["O", "2i", 0.2962, 0.8179, 0.4953], ["O", "2i", 0.3014, 0.779, 0.8688], ["O", "2i", 0.3165, 0.3087, 0.9317], ["O", "2i", 0.4607, 0.4604, 0.7032]], "relaxed_in": "r²SCAN+U (U = 1.7 eV on Mn)", "starting_structure": "a calculated one from the Materials Project"}, "ground_state": {"method": "r²SCAN+U", "program": "dft", "energy_above_hull_meV_per_atom": 0}, "notes_on_the_results": {"notes": ["By their coarse meshes of k-points, the list's energies can be several meV off.", "Spins are opposed in all of the Os2–Os2 pairs at 2.42 Å. The pairs that O bridges at over 140° are Mn–O–Os at 3.98 Å (148 to 150°), half opposed; and Mn–O–Os at 4.04 Å (154°), all opposed.", "This is the lowest state found from 18 collinear starts. The list's distances and energies, per Mn or Os atom, are from rougher runs with fewer k-points, on the structure relaxed from parallel spins. With the two compared states relaxed and with the full k-points, this state lies 36 meV per Mn or Os atom below the state whose large Mn and Os spins are parallel. The list leaves out further states, from −98 up. In the list, the state at 0 is a metal.", "The ground state's band edges weren't searched for again with spin–orbit coupling, so its gap with that may be too wide.", "The crystal has moments on Os, which has no U, and in our tests on such compounds the gap in r²SCAN+U was typically a third of HSE06's."]}}